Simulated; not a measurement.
{"series": "Substitutes for Zn, and its vacancy, at the 30° Shockley partial (Te core) in ZnTe", "what_changes": "the defect", "about": "These values are gathered from the members' own records, and the series may have further members that aren't given here. A pair of members is compared in the methods that have both. The methods disagree on it if two put it in opposite orders, each by more than any stated margin, and it's otherwise too close to tell if one is within that margin. Signs are counted likewise. A percentage is null where the mean size is within the margin. Agreement between methods doesn't show that they're right.", "quantities": [{"quantity": "the binding energy at the best place found, with the Fermi level at mid-gap unless a note says otherwise, in eV (positive for attraction)", "methods_and_checks": ["Plane-wave PAW DFT, on periodic arrays of dislocations 1 to 4 nm apart. r²SCAN relaxed the structures, and the other methods are single points. This kind of calculation missed its small check against measurements. In Si, r²SCAN binds neutral O 44% and neutral B 90% more strongly than measured, and neutral Au 53% more weakly, though measurements average over sites. A weaker check of sites, mostly against images of nitride alloys, passed with 9 of 10: in eight cases in GaN, AlN and diamond (four from one experiment) r²SCAN puts the solute on the observed side of the core, as its size alone would, and in GaN it picks the dislocation that gathers more Al, but not the one that gathers more Mg. Binding energies in other hosts, and the charge levels, are unchecked."], "members": [{"member": "vacancy", "note": "Its charge is 0 at the core and −2 in the perfect crystal. Its record lists doubts.", "r²SCAN": 0.07, "HSE06": 0.3, "dielectric-dependent r²SCAN hybrid": 0.12}, {"member": "Li", "note": "Its charge is −1 at the core and −1 in the perfect crystal. Its record lists doubts.", "r²SCAN": 0.0, "HSE06": -0.05, "dielectric-dependent r²SCAN hybrid": -0.01}, {"member": "Na", "note": "Its charge is +1 at the core and −1 in the perfect crystal. Its record lists doubts.", "r²SCAN": 0.14, "HSE06": 0.34, "dielectric-dependent r²SCAN hybrid": 0.15}, {"member": "Mg", "r²SCAN": 0.18, "HSE06": 0.16, "dielectric-dependent r²SCAN hybrid": 0.18}, {"member": "Al", "note": "Its charge is +1 at the core and +1 in the perfect crystal. Its record lists doubts."}, {"member": "Fe", "r²SCAN": 0.11, "HSE06": 0.12, "dielectric-dependent r²SCAN hybrid": 0.13}, {"member": "Cu", "note": "Its charge is −1 at the core and −1 in the perfect crystal. Its record lists doubts."}, {"member": "Ga", "note": "Its charge is +1 at the core and +1 in the perfect crystal. Its record lists doubts."}, {"member": "Ag", "note": "Its charge is −1 at the core and −1 in the perfect crystal. Its record lists doubts.", "r²SCAN": 0.02, "HSE06": -0.01, "dielectric-dependent r²SCAN hybrid": 0.01}, {"member": "Cd", "HSE06": 0.17}, {"member": "In", "note": "Its charge is +1 at the core and +1 in the perfect crystal. Its record lists doubts."}, {"member": "Sn", "note": "Its charge is +1 at the core and 0 in the perfect crystal. Its record lists doubts."}, {"member": "Te", "note": "Its record lists doubts.", "r²SCAN": 1.12, "HSE06": 1.1, "dielectric-dependent r²SCAN hybrid": 1.11}, {"member": "Hg", "HSE06": 0.16, "dielectric-dependent r²SCAN hybrid": 0.18}]}]}